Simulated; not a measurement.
{"material": "amorphous Zr₀.₉P₀.₁O₂.₀₅ on Si", "family": "amorphous insulators on silicon, germanium and other cubic channels", "design": {"channel": "Si", "host": "Zr", "guest": "P", "share": 0.1, "nitrogen": 0}, "what": "one cell of amorphous Zr₀.₉P₀.₁O₂.₀₅", "formula": "Zr31O72P4", "method": "Quenched from the melt with the learned potential PET-MAD, which also gave the vibrations, and relaxed with its cell in r²SCAN (our DFT code). The gap with vibrations is from one snapshot, so its difference from the gap at rest is noisy. A gap is at Γ. It passes over one filled level for every 20 anions, and up to as many empty ones that are spread over fewer than ten atoms. The optical permittivity is from r²SCAN in VASP.", "check_against_measurements": {"summary": "This method failed its check, against internal photoemission from one group on 12 channels and photoemission from seven groups on silicon. Between channels, a change in the insulator's conduction edge over the channel's valence edge was 0.68 eV off (root mean square), where 0.5 was allowed and predicting no change gives 0.70. A change of insulator was 0.69 eV off for electrons, against 0.64, and 0.87 for holes, against 0.92. Without silica, both were about twice as far off as predicting no change. Against internal photoemission, the conduction edges of insulators other than silica lay 0.5 eV too low on silicon, on average, and 0.5 eV too high on germanium. Barriers for holes were 0.7 eV too high on average, and Al₂O₃'s and HfO₂'s on silicon 0.9 to 2.3 eV too high. Nine of the alloy channels weren't compared, SiGe among them. The channel's gap, which the barrier for electrons subtracts, is unchecked, as are the density, the permittivity and the bonds.", "properties": {}}, "caveats": ["By our own rule, a cell is partly crystallised if its cations' strongest Bragg peak is over half a perfect crystal's. Glassy ones have 0.15 to 0.4 of it, and some lie between.", "The hybrid's gaps of these glasses can miss those of real films by about 2 eV either way. Silica's is 9.9 eV against a measured 8.9 (Afanas'ev and Stesmans, 2000)."], "quench_ps": 13.8, "partly_crystallised": false, "density_g_cm3": 4.903, "optical_permittivity_zz": 4.158, "gap_ev": {"r2scan": 4.23, "hse06": 5.336, "dielectric_dependent_pbe0": 6.013, "dielectric_dependent_pbe0_with_vibrations": 5.779}, "cations": {"P": {"anions_around": 4.0, "median_bond_angstrom": 1.548}, "Zr": {"anions_around": 6.677, "median_bond_angstrom": 2.143}}, "largest_force_left_ev_angstrom": 0.397, "structure_from_learned_potential": {"lattice_angstrom": [[11.218, 0.0, 0.0], [0.0, 11.218, 0.0], [0.0, 0.0, 11.218]], "sites_fractional": [["O", 0.195, 0.0064, 0.8208], ["O", 0.4459, 0.308, 0.185], ["O", 0.247, 0.72, 0.9199], ["O", 0.3873, 0.5372, 0.956], ["O", 0.7568, 0.7908, 0.5479], ["O", 0.3492, 0.8002, 0.2392], ["Zr", 0.5666, 0.1706, 0.0945], ["Zr", 0.6103, 0.6683, 0.2337], ["Zr", 0.3555, 0.7274, 0.0623], ["Zr", 0.035, 0.2147, 0.1167], ["Zr", 0.3682, 0.027, 0.8918], ["Zr", 0.4857, 0.4885, 0.4959], ["Zr", 0.1105, 0.5039, 0.0774], ["O", 0.289, 0.3912, 0.7686], ["O", 0.1301, 0.5179, 0.65], ["O", 0.5413, 0.7825, 0.0856], ["Zr", 0.9035, 0.6412, 0.2578], ["O", 0.0715, 0.8766, 0.015], ["O", 0.9694, 0.8067, 0.2137], ["Zr", 0.3107, 0.6301, 0.3261], ["O", 0.5856, 0.4771, 0.2602], ["O", 0.8156, 0.4815, 0.8596], ["Zr", 0.9903, 0.4843, 0.7862], ["P", 0.1885, 0.0393, 0.4429], ["O", 0.0236, 0.3215, 0.7609], ["O", 0.5102, 0.8202, 0.6064], ["O", 0.4795, 0.6402, 0.4004], ["O", 0.9695, 0.7647, 0.8464], ["O", 0.9476, 0.6645, 0.437], ["O", 0.2227, 0.6206, 0.1564], ["Zr", 0.488, 0.4504, 0.0831], ["Zr", 0.6411, 0.5599, 0.8344], ["O", 0.9753, 0.3733, 0.0333], ["Zr", 0.2425, 0.3902, 0.5719], ["O", 0.3536, 0.9106, 0.026], ["O", 0.8875, 0.4331, 0.4251], ["O", 0.0618, 0.0719, 0.4802], ["O", 0.1956, 0.7253, 0.7074], ["Zr", 0.4059, 0.1257, 0.555], ["O", 0.298, 0.1954, 0.9034], ["O", 0.3786, 0.8827, 0.7727], ["O", 0.8225, 0.4741, 0.1885], ["O", 0.2286, 0.2163, 0.6315], ["Zr", 0.4369, 0.2971, 0.802], ["O", 0.6437, 0.5082, 0.0158], ["O", 0.9972, 0.0919, 0.7307], ["O", 0.4271, 0.306, 0.5508], ["O", 0.9571, 0.0656, 0.1772], ["P", 0.7198, 0.141, 0.5029], ["O", 0.1015, 0.3694, 0.4506], ["O", 0.9749, 0.2865, 0.2851], ["P", 0.0049, 0.3961, 0.3604], ["O", 0.5561, 0.4277, 0.761], ["O", 0.1951, 0.69, 0.4389], ["Zr", 0.1455, 0.19, 0.7919], ["O", 0.994, 0.8476, 0.624], ["O", 0.4161, 0.0966, 0.177], ["O", 0.1812, 0.1103, 0.1514], ["O", 0.8181, 0.9531, 0.984], ["O", 0.6038, 0.8295, 0.3249], ["O", 0.6661, 0.4649, 0.4956], ["Zr", 0.0773, 0.6882, 0.5686], ["O", 0.0252, 0.1485, 0.9476], ["O", 0.7732, 0.0174, 0.4569], ["O", 0.1282, 0.5226, 0.8961], ["O", 0.7015, 0.636, 0.6885], ["O", 0.7669, 0.7224, 0.1448], ["Zr", 0.2956, 0.2251, 0.2284], ["Zr", 0.8715, 0.0906, 0.8742], ["Zr", 0.7909, 0.6026, 0.5245], ["Zr", 0.0784, 0.9461, 0.1831], ["O", 0.548, 0.0552, 0.9447], ["O", 0.6952, 0.2851, 0.1548], ["Zr", 0.4692, 0.9346, 0.2401], ["Zr", 0.9266, 0.013, 0.5927], ["O", 0.4432, 0.6033, 0.1715], ["Zr", 0.6229, 0.8987, 0.4855], ["O", 0.1806, 0.9514, 0.3401], ["Zr", 0.6424, 0.9003, 0.9906], ["O", 0.2665, 0.996, 0.5451], ["O", 0.9742, 0.6198, 0.0732], ["O", 0.1849, 0.3416, 0.1436], ["Zr", 0.2879, 0.5795, 0.7904], ["O", 0.512, 0.2978, 0.9663], ["O", 0.7494, 0.74, 0.9068], ["Zr", 0.1398, 0.8376, 0.839], ["O", 0.9213, 0.6123, 0.6622], ["O", 0.6227, 0.0014, 0.1484], ["O", 0.4388, 0.1271, 0.7304], ["O", 0.4737, 0.6819, 0.7881], ["O", 0.3258, 0.4553, 0.3992], ["O", 0.473, 0.0012, 0.4093], ["O", 0.0435, 0.5009, 0.2764], ["Zr", 0.7262, 0.3914, 0.3161], ["O", 0.6901, 0.2253, 0.4018], ["O", 0.2613, 0.1548, 0.3984], ["O", 0.7786, 0.2225, 0.9385], ["Zr", 0.7941, 0.3887, 0.0247], ["Zr", 0.9033, 0.7793, 0.0227], ["P", 0.4898, 0.8117, 0.7412], ["O", 0.7445, 0.6234, 0.3498], ["O", 0.5973, 0.8666, 0.8048], ["O", 0.6038, 0.094, 0.5635], ["O", 0.8158, 0.1813, 0.5891], ["O", 0.8111, 0.964, 0.7346], ["O", 0.3666, 0.5375, 0.6191], ["Zr", 0.8197, 0.7808, 0.7368]]}, "structure_after_r2scan": {"lattice_angstrom": [[11.646, 0.083, 0.007], [0.083, 11.218, 0.043], [0.007, 0.043, 10.64]], "sites_fractional": [["O", 0.2098, 0.0155, 0.852], ["O", 0.4605, 0.2984, 0.1968], ["O", 0.2562, 0.7105, 0.9169], ["O", 0.4377, 0.5659, 0.9523], ["O", 0.7422, 0.7862, 0.5619], ["O", 0.3867, 0.756, 0.2687], ["Zr", 0.5694, 0.1586, 0.1013], ["Zr", 0.563, 0.6612, 0.2738], ["Zr", 0.3586, 0.7, 0.0739], ["Zr", 0.0378, 0.2199, 0.1206], ["Zr", 0.3741, 0.0365, 0.9402], ["Zr", 0.514, 0.4756, 0.5702], ["Zr", 0.0982, 0.5154, 0.0828], ["O", 0.2864, 0.4131, 0.7643], ["O", 0.1206, 0.5323, 0.6341], ["O", 0.5467, 0.7461, 0.0955], ["Zr", 0.8798, 0.6558, 0.2471], ["O", 0.0911, 0.8883, 0.0339], ["O", 0.9779, 0.8171, 0.2297], ["Zr", 0.312, 0.5856, 0.3569], ["O", 0.6053, 0.4851, 0.2369], ["O", 0.8377, 0.4619, 0.8333], ["Zr", 0.9962, 0.4789, 0.7763], ["P", 0.2222, 0.0306, 0.4346], ["O", 0.065, 0.3263, 0.7241], ["O", 0.5129, 0.88, 0.6347], ["O", 0.48, 0.6025, 0.4294], ["O", 0.9861, 0.818, 0.8413], ["O", 0.9282, 0.6622, 0.4307], ["O", 0.218, 0.6173, 0.1596], ["Zr", 0.5153, 0.4374, 0.0829], ["Zr", 0.5914, 0.5978, 0.8416], ["O", 0.9792, 0.3787, 0.0235], ["Zr", 0.2199, 0.3794, 0.5686], ["O", 0.3545, 0.8896, 0.065], ["O", 0.8751, 0.4362, 0.4338], ["O", 0.0891, 0.0359, 0.4333], ["O", 0.1764, 0.7448, 0.6946], ["Zr", 0.4187, 0.1205, 0.5694], ["O", 0.2942, 0.2093, 0.9163], ["O", 0.368, 0.8866, 0.8054], ["O", 0.8222, 0.4854, 0.1757], ["O", 0.2597, 0.2144, 0.6482], ["Zr", 0.4171, 0.2954, 0.7977], ["O", 0.6551, 0.4998, 0.9825], ["O", 0.0177, 0.0853, 0.7138], ["O", 0.4508, 0.3034, 0.5786], ["O", 0.965, 0.0678, 0.1808], ["P", 0.7309, 0.1434, 0.4911], ["O", 0.075, 0.3524, 0.4558], ["O", 0.9453, 0.2942, 0.2792], ["P", 0.9862, 0.397, 0.3623], ["O", 0.5202, 0.4479, 0.7581], ["O", 0.1833, 0.6861, 0.4188], ["Zr", 0.1507, 0.1831, 0.8002], ["O", 0.9792, 0.8538, 0.5844], ["O", 0.403, 0.0975, 0.1408], ["O", 0.1771, 0.1259, 0.1787], ["O", 0.8165, 0.9673, 0.9836], ["O", 0.5827, 0.8297, 0.347], ["O", 0.6658, 0.4471, 0.4846], ["Zr", 0.0642, 0.6945, 0.5456], ["O", 0.025, 0.1546, 0.9429], ["O", 0.7798, 0.0172, 0.4451], ["O", 0.1213, 0.537, 0.89], ["O", 0.6587, 0.6005, 0.6693], ["O", 0.7765, 0.7758, 0.1381], ["Zr", 0.2966, 0.2547, 0.2349], ["Zr", 0.8771, 0.0898, 0.8618], ["Zr", 0.7788, 0.5934, 0.5265], ["Zr", 0.0873, 0.9535, 0.2101], ["O", 0.5523, 0.0276, 0.9549], ["O", 0.6887, 0.2936, 0.134], ["Zr", 0.4421, 0.9299, 0.2497], ["Zr", 0.9422, 0.0238, 0.5656], ["O", 0.4193, 0.5557, 0.1907], ["Zr", 0.6318, 0.9115, 0.4946], ["O", 0.2524, 0.9473, 0.3235], ["Zr", 0.6551, 0.8727, 0.0221], ["O", 0.2757, 0.9927, 0.5581], ["O", 0.9676, 0.6405, 0.0679], ["O", 0.1785, 0.3514, 0.1372], ["Zr", 0.264, 0.5935, 0.7613], ["O", 0.5108, 0.2848, 0.9593], ["O", 0.7671, 0.756, 0.8928], ["Zr", 0.161, 0.8483, 0.8527], ["O", 0.9131, 0.627, 0.6686], ["O", 0.6058, 0.9899, 0.1743], ["O", 0.4427, 0.1167, 0.7539], ["O", 0.4299, 0.6855, 0.7191], ["O", 0.2857, 0.3993, 0.3709], ["O", 0.4745, 0.0176, 0.4163], ["O", 0.0299, 0.5015, 0.2805], ["Zr", 0.7323, 0.3885, 0.3044], ["O", 0.6944, 0.2188, 0.3791], ["O", 0.2768, 0.1557, 0.4075], ["O", 0.7894, 0.2247, 0.9142], ["Zr", 0.8027, 0.3903, 0.9997], ["Zr", 0.9222, 0.8144, 0.0273], ["P", 0.4653, 0.815, 0.7492], ["O", 0.728, 0.6352, 0.3493], ["O", 0.5604, 0.7936, 0.8495], ["O", 0.6238, 0.1034, 0.5665], ["O", 0.8306, 0.1892, 0.5681], ["O", 0.8215, 0.9777, 0.7124], ["O", 0.328, 0.5257, 0.565], ["Zr", 0.8418, 0.7951, 0.7287]]}, "run_times": ["r²SCAN and HSE06 on the channel's crystal in our DFT code (8 atoms): 26 s on 16 vCPUs (Intel Xeon).", "melt, quench and vibrations of the glass with PET-MAD, 6 runs (107 atoms): 3,050 to 3,135 s each on 4 vCPUs (AMD EPYC).", "r²SCAN relaxation of the glass in our DFT code, 6 runs (107 atoms): 244 to 1,217 s each on 16 vCPUs (AMD EPYC, Intel Xeon).", "levels of the glass in our DFT code, once with HSE06 and twice with dielectric-dependent PBE0, 6 runs (107 atoms): 232 to 484 s each on 16 vCPUs (AMD EPYC, Intel Xeon).", "melt and quench of the insulator on the channel with PET-MAD, 10 runs (217 atoms): 578 to 1,418 s each on 16 vCPUs (AMD EPYC, Intel Xeon).", "r²SCAN relaxation of the stack in our DFT code, 10 runs (217 atoms): 130 to 360 s each on 16 vCPUs (AMD EPYC, Intel Xeon)."]}